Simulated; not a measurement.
{"formula": "Ba3Pt3Zn8", "space_group": "Immm", "property": "optical response and colour of a metal", "method": {"name": "r²SCAN", "program": "dft", "known_error": "In our tests on 21 metals, its reflectance near 633 nm missed the measured one by 4 percentage points in the median, but by 19 to 28 in copper, TiN and AuAl₂, and in an earlier test by 38 in VN."}, "notes": ["The spectrum is that of independent particles, without local fields or spin–orbit coupling. The free electrons' damping isn't calculated, but taken as 0.1 eV. The transitions between bands are smeared by 0.1 eV, and their lifetimes, which would smooth peaks and dips, are left out.", "A reflectance is a flat surface's at normal incidence, and the colour is that of its mirror reflection in daylight. They and ε are means over polarisations. The film is free-standing and has that mean ε, and the sunlight is AM1.5G. The sphere is far smaller than the wavelength, and a value for a range is a mean over photon energy.", "The lowest plasmon is taken as the first energy at which ε₁ rises through zero with an ε₂ under 2, or under 5 if that zero is sharp. The strongest peak of energy loss can lie far higher. Over 8 eV ε₁ often grazes zero, so the plasmon can be many eV wide, and another zero could have counted. Its energy hasn't been tested against measurement."], "values": {"unscreened_plasma_energy_of_free_electrons_eV": 3.66, "least_unscreened_plasma_energy_over_polarisations_eV": 2.63, "polarisation_of_plasmon_and_onset": "along c", "lowest_plasmon_eV": 10.04, "interband_onset_eV": null, "reflectance_percent": {"450 nm": 42, "550 nm": 52, "633 nm": 59, "650 nm": 60}, "permittivity_at_633_nm": {"ε1": -5.8, "ε2": 13}, "interband_ε2": {"0.5 eV": 68, "0.75 eV": 46, "1 eV": 27, "1.25 eV": 20, "1.5 eV": 16, "2 eV": 13, "3 eV": 9.2, "5 eV": 4.4}, "plasmonic_quality_−ε1/ε2_at_633_nm": 0.43, "colour_CIELAB": {"L*": 78, "a*": 2, "b*": 10, "C*": 10}, "sunlight_absorbed_by_an_opaque_piece_percent": 41, "daylight_through_a_10_nm_film_percent": 37, "width_of_hyperbolic_range_eV": 0.0, "absorption_of_a_small_sphere_in_water_um2_per_um3": {"400 to 700 nm": 24, "700 to 1350 nm": 6.3}, "mean_interband_ε2_from_800_to_2500_nm": 32}, "structure": {"cell": {"a": 4.377, "b": 11.485, "c": 12.619}, "sites": [["Ba", "2a", 0, 0, 0], ["Ba", "4i", 0, 0, 0.331], ["Pt", "2d", 0.5, 0, 0.5], ["Pt", "4h", 0, 0.2773, 0.5], ["Zn", "8l", 0, 0.2879, 0.0999], ["Zn", "8l", 0, 0.2967, 0.3018]], "relaxed_in": "r²SCAN", "starting_structure": "a calculated one from the Alexandria database"}, "ground_state": {"method": "r²SCAN", "program": "dft", "energy_above_hull_meV_per_atom": 67, "magnetic_order": "none"}, "notes_on_the_results": {"notes": ["The free electrons' plasma energy is 3.66 eV (3.6 along a, 2.6 along b and 4.5 along c). The plasmon is given for light polarised along c, where the crystal conducts best. With the transitions between bands, the lowest plasmon lies at 10.04 eV, where that polarisation's ε₁ rises through zero and ε₂, with the free electrons' part, is 1.3.", "For light polarised along c, the ε₂ of the transitions between bands is already over 1 at 0.3 eV, the lowest energy that is looked at, so no onset is given. A clear window, in which it stays under 1 just above the plasmon, is looked for only where the plasmon lies under 5 eV.", "At 633 nm, by axis, ε is −4.7 + 20i along a, −0.69 + 12i along b and −12 + 8.6i along c. Depending on the polarisation, it reflects 59% along a, 46% along b and 74% along c, a contrast of 28 points.", "The absorption of a small sphere of it in water has no strong, clear peak between 0.5 and 5 eV, but rises to 108 μm² per μm³ by 5 eV. The sphere's plasmon needs ε₁ near −3.5 and a small ε₂.", "From 2.49 eV to 4.24 eV, ε₁ is negative for one polarisation and positive for another, and that is the widest of several such stretches. But to count as hyperbolic it has to be larger in size than ε₂ in both, and no such range is 0.05 eV wide. Within that stretch it comes nearest at 3.56 eV, where ε is −2.9 + 8.5i along a, 2.2 + 7.4i along b and −2.1 + 8.3i along c."]}, "run_times": {"this_property": ["r²SCAN single point with independent-particle optics (14 atoms, 192 k-points, 211 bands, k·p interpolation between the k-points): 6.9 min on 4 vCPUs (Intel Xeon)."]}}